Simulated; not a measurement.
{"formula": "SrZnAsF", "space_group": "P4/nmm", "property": "self-trapping of a carrier as a small polaron", "of": {"carrier": "electron"}, "method": {"name": "r²SCAN supercell at one k-point, searched from several distortions in PBEsol, with the carrier's self-interaction avoided by taking its energy from an orbital of the distorted, neutral cell and its forces from a run with a twentieth of it", "program": "VASP 6.6.1, with our DFT code for the permittivities", "known_error": "In 34 cases in oxides and halides, of which only three were free holes, it agreed with measurement on whether a carrier traps itself."}, "notes": ["A starting distortion around a single atom was calculated for Zn and Sr, and for no other element."], "values": {"trapping_energy_eV": 0.0}, "structure": {"origin_choice": 2, "cell": {"a": 4.099, "c": 9.124}, "sites": [["Sr", "2c", 0.25, 0.25, 0.3468], ["Zn", "2a", 0.75, 0.25, 0], ["As", "2c", 0.25, 0.25, 0.8318], ["F", "2b", 0.75, 0.25, 0.5]], "relaxed_in": "r²SCAN", "starting_structure": "a calculated one from the Materials Project"}, "ground_state": {"method": "r²SCAN", "program": "our DFT code", "energy_above_hull_meV_per_atom": 0, "magnetic_order": "none"}, "notes_on_the_results": {"notes": ["The supercell has 64 atoms, and its images lie 11.6 Å apart. In that cell, at one mean-value k-point, away from Γ, VASP relaxed three starting distortions with PBEsol, in which none bound the electron, and then the likeliest of them with r²SCAN. In r²SCAN, at that k-point, the undistorted cell's lowest empty orbital is 78% on Zn, 13% on As and 10% on Sr, counting only what lies within spheres about the atoms, which would miss much of it if it is s-like.", "No self-trapped electron was found. From the likeliest starting structure it spread too far to count as localised in both functionals, even when the forces that it exerts on the atoms were artificially increased. So the trapping energy is given as 0. A large polaron, wider than the cell, isn't ruled out.", "The remaining notes are on the crystal's structure and ground state.", "At its size, the gap in r²SCAN is typically 20 to 40% too narrow, by our tests, and can be under half the real one."]}, "run_times": {"this_property": ["Our DFT code, r²SCAN single point (8 atoms, 64 k-points): 6 s on 4 vCPUs (AMD EPYC).", "Our DFT code, r²SCAN DFPT Γ-point phonons, permittivity and Born charges with their ground state (8 atoms, 144 k-points, 1,152-point k-mesh for the density and further k-points of its own for the field's response): 74 s on 16 vCPUs (AMD EPYC)."]}}